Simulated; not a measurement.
{"formula": "Sr2MgIr3Ga4", "space_group": "P-4m2", "property": "Bader charges", "method": {"name": "r²SCAN, with Bader's analysis of the density", "program": "our DFT code", "known_error": "In our tests on over 100 crystals, our DFT code's and VASP's mean charges of an element differed by 0.01 e in the median, and by about 0.3 e at most, in perchlorates, where our DFT code's match a calculation with all the electrons."}, "notes": ["Sites are numbered by element in the order of the structure's list, and are given only where an element's atoms differ by 0.05 e or more.", "A Bader charge is not an oxidation state: in a salt it's usually smaller, and in an alloy it also counts how the atoms share the space.", "Our own script averages the atoms' charges, and gives any maximum of the density on a bond between two like atoms of a non-metal or metalloid to those atoms.", "Electrons between the atoms, as in an electride, count as an atom's unless the density has a maximum there.", "The values leave out spin–orbit coupling."], "structure": {"cell": {"a": 4.293, "c": 10.73}, "sites": [["Sr", "2g", 0, 0.5, 0.2602], ["Mg", "1a", 0, 0, 0], ["Ir", "1b", 0.5, 0.5, 0], ["Ir", "2g", 0, 0.5, 0.6252], ["Ga", "1c", 0.5, 0.5, 0.5], ["Ga", "1d", 0, 0, 0.5], ["Ga", "2g", 0, 0.5, 0.8603]], "relaxed_in": "r²SCAN", "starting_structure": "a calculated one from the Alexandria database"}, "values": {"mean_charges_e": {"Sr": 1.39, "Mg": 1.52, "Ir": -1.52, "Ga": 0.07}, "charges_of_unlike_sites_e": {"Ir1": -1.68, "Ir2": -1.44, "Ga1": 0.49, "Ga2": 0.48, "Ga3": -0.36}, "mean_basin_volumes_Å3": {"Sr": 17.8, "Mg": 6.5, "Ir": 28.1, "Ga": 17.8}}, "ground_state": {"method": "r²SCAN", "program": "our DFT code", "energy_above_hull_meV_per_atom": 82, "magnetic_order": "none"}, "run_times": {"this_property": ["Our DFT code, r²SCAN single point with Bader charges (10 atoms, 432 k-points): 24 s on 4 vCPUs (AMD EPYC)."]}}